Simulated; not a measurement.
{"formula": "NaNbSeS", "space_group": "P6_3mc", "property": "band gap", "method": {"name": "HSE06, without phonons or spin–orbit coupling, but for the values that name the coupling", "program": "dft", "known_error": "In our tests on 150 semiconductors to which it gave 1 to 4 eV, HSE06 missed the measured gap by 0.3 eV on average, and was up to about 1 eV too narrow in ionic ones."}, "notes": ["HSE06's band edges were sought on its k-mesh, at points where the ground state's bands lie at or near their edges, and where its own levels pointed to a narrower gap. So a place that symmetry doesn't fix is usually taken from those bands, and is only rough.", "Coordinates of k are in the reciprocal axes of the conventional cell."], "structure": {"cell": {"a": 3.488, "c": 14.518}, "sites": [["Na", "2a", 0, 0, 0], ["Nb", "2a", 0, 0, 0.2387], ["Se", "2b", "1/3", "2/3", 0.3537], ["S", "2b", "1/3", "2/3", 0.1336]], "relaxed_in": "r²SCAN", "starting_structure": "a calculated one from the Open Quantum Materials Database"}, "values": {"band_gap_eV": 1.03, "gap_type": "indirect", "valence_top_at": "Γ", "conduction_bottom_at": "near k = (0.15, 0.15, 0)", "least_direct_gap_eV": 1.65, "least_direct_gap_at": "H", "band_gap_with_spin_orbit_eV": 1.02}, "ground_state": {"method": "r²SCAN", "program": "dft", "energy_above_hull_meV_per_atom": 7, "band_gap_eV": 0.73, "magnetic_order": "none"}, "notes_on_the_results": {"notes": ["The gap with spin–orbit coupling is HSE06's, less the 0.01 eV that the coupling takes from the gap in r²SCAN on this structure."]}, "run_times": {"this_property": ["HSE06 single point with band energies (8 atoms, 128 k-points, bands at 4 k-points): 34 s on 16 vCPUs (Intel Xeon).", "HSE06 single point (8 atoms, 128 k-points): 16 s on 16 vCPUs (Intel Xeon).", "r²SCAN+SOC single point with band energies (8 atoms, 128 k-points, with a search for the band edges over many further k-points): 22 s on 16 vCPUs (Intel Xeon).", "Together these used 19 vCPU-minutes.", "Of these, the runs added for a study of the band edges with spin–orbit coupling (methods run: r²SCAN+SOC) used 5.9 vCPU-minutes.", "A calculation may also rest on runs that weren't added for it."]}}